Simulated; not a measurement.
{"formula": "Ag3SbS3", "space_group": "R3c", "property": "lattice thermal conductivity", "of": {"temperature_K": 300}, "method": {"name": "harmonic phonons by finite displacements in r²SCAN", "program": "Our DFT code for the forces and phonopy 4.13 for the interpolation, with our own scripts for the force constants and sums", "known_error": "In our tests of r²SCAN, 11 of 136 crystals with a measured structure had an imaginary mode, and in 7 crystals whose lowest mode was at 20i to 73i cm⁻¹, VASP's lay within 9 cm⁻¹ of it."}, "notes": ["Wavevectors q are in the reciprocal axes of the conventional cell.", "The values leave out spin–orbit coupling.", "The remaining notes are on the crystal's structure and ground state.", "A real form can lie above another if it is made at high pressure or temperature. DFT can also misrank two forms, as r²SCAN puts rutile above anatase, and hcp Co above bcc.", "r²SCAN puts Cu's and Ag's filled d levels too high, so such a compound's gap is typically 0.6 to 1.1 eV too narrow, and can close."], "caution": "Some of these results are doubtful; see the notes after them.", "structure": {"cell": {"a": 10.931, "c": 9.261}, "sites": [["Ag", "18b", 0.0415, 0.4139, 0], ["Sb", "6a", 0, 0, 0.1333], ["S", "18b", 0.2135, 0.441, 0.6656]], "relaxed_in": "r²SCAN", "starting_structure": "a measured one from the Crystallography Open Database"}, "values": {"conductivity_W_per_m_K": null}, "ground_state": {"method": "r²SCAN", "program": "our DFT code", "energy_above_hull_meV_per_atom": 9, "magnetic_order": "none"}, "notes_on_the_results": {"notes": ["No conductivity was calculated, since the Boltzmann equation needs every phonon to be real.", "There are imaginary modes at 1 of the 5 wavevectors that were calculated. The lowest calculated mode is 13i cm⁻¹ at q = (1/3, 1/3, 0). It has 85% of its kinetic energy on Ag. Ag moves furthest. So the crystal would probably distort at 0 K, unless zero-point motion prevents it. Heat can make such a structure stable, which harmonic phonons can't show.", "The remaining notes are on the crystal's structure and ground state.", "Its cell's c ends 6% longer than in the measured structure from which it began, which is beyond the usual error.", "The crystal lies 9 meV per atom above another structure of this formula, a measured one (COD 9009268) in space group P2_1/c."]}, "run_times": {"this_property": ["Our DFT code, r²SCAN single point, 2 runs (14 atoms): 36 s (128 k-points) and 52 s (120 k-points) on 4 vCPUs (AMD EPYC).", "Our DFT code, r²SCAN single point, 106 runs: from 17 s (14 atoms, 128 k-points) to 2.3 min (42 atoms, 40 k-points) on 16 vCPUs (AMD EPYC), summing to 2.1 h.", "Our DFT code, r²SCAN DFPT permittivity and Born charges with their ground state (14 atoms, 54 k-points, further k-points of its own for the field's response): 35 s on 16 vCPUs (AMD EPYC).", "phonopy, phonon spectrum and thermal properties from given force constants (14 atoms): 3 s on 4 vCPUs (Intel Xeon).", "phonopy, phonon density of states from given force constants (14 atoms): 1 s on 4 vCPUs (Intel Xeon).", "Together these used 33 vCPU-hours."]}}